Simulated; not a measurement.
{"formula": "SrGe(AsO4)2", "space_group": "C2/m", "property": "electric field gradients and quadrupole couplings", "method": {"name": "r²SCAN", "program": "dft", "known_error": "In our tests on 74 crystals, 83 quadrupole couplings of various elements lay typically 10% from the measured ones, and within 25% four times in five, though small ones can be far off."}, "notes": ["The gradients are for atoms at rest. Vzz is the tensor's principal value of largest size. A coupling is the size of eQVzz/h, for the isotope's tabulated quadrupole moment Q (Stone, IAEA, INDC(NDS)-0833, 2021). A site's number counts its element's sites in the structure's order.", "The remaining notes are on the crystal's structure and ground state.", "The gap in r²SCAN is typically 20 to 30% too narrow, by our tests."], "structure": {"cell": {"a": 7.983, "b": 5.335, "c": 7.415, "beta": 93.96}, "sites": [["Sr", "2a", 0, 0, 0], ["Ge", "2c", 0, 0, 0.5], ["As", "4i", 0.3691, 0, 0.7053], ["O", "4i", 0.2308, 0, 0.5237], ["O", "4i", 0.3062, 0, 0.913], ["O", "8j", 0.006, 0.2411, 0.3112]], "relaxed_in": "r²SCAN", "starting_structure": "a calculated one, made by putting other elements into a structure from the Materials Project or the Crystallography Open Database and relaxing it with the learned potential PET-OMat"}, "values": {"sites": {"Sr": {"Vzz_1e21_V_per_m2": -8.87, "asymmetry": 0.31, "isotope": "87Sr", "quadrupole_coupling_size_MHz": 65.4, "highest_NQR_line_MHz": 10.8}, "Ge": {"Vzz_1e21_V_per_m2": -4.35, "asymmetry": 0.21, "isotope": "73Ge", "quadrupole_coupling_size_MHz": 20.6, "highest_NQR_line_MHz": 3.42}, "As": {"Vzz_1e21_V_per_m2": -7.63, "asymmetry": 0.03, "Vzz_axis": "towards a neighbouring O", "isotope": "75As", "quadrupole_coupling_size_MHz": 57.4, "highest_NQR_line_MHz": 28.7}, "O1": {"Vzz_1e21_V_per_m2": 15.3, "asymmetry": 0.61, "isotope": "17O", "quadrupole_coupling_size_MHz": 9.45, "highest_NQR_line_MHz": 2.67}, "O2": {"Vzz_1e21_V_per_m2": 13.8, "asymmetry": 0.06, "isotope": "17O", "quadrupole_coupling_size_MHz": 8.52, "highest_NQR_line_MHz": 2.55}, "O3": {"Vzz_1e21_V_per_m2": 13.4, "asymmetry": 0.51, "isotope": "17O", "quadrupole_coupling_size_MHz": 8.28, "highest_NQR_line_MHz": 2.37}}}, "ground_state": {"method": "r²SCAN", "program": "dft", "energy_above_hull_meV_per_atom": 28, "magnetic_order": "none"}, "notes_on_the_results": {"notes": ["By Löwdin's projections, As's p orbital along the axis of Vzz holds 0.65 electrons, and the two across it 0.66 each on average. These counts move charge from anions to cations, so they compare only between sites with like neighbours, and to about 0.03 electron. In our tests an imbalance of under 0.2 electron followed the gradient poorly."]}, "run_times": {"this_property": ["r²SCAN single point with electric field gradients (12 atoms, 256 k-points): 14 s on 4 vCPUs (AMD EPYC).", "r²SCAN single point (12 atoms, 256 k-points): 20 s on 4 vCPUs (AMD EPYC).", "Together these used 2.3 vCPU-minutes."]}}